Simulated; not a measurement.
{"property": "core-level binding energies and their shifts (XPS)", "surface": "amorphous Si₂N₂O with 1.7 NH₂, 3.4 OH and 3.4 NH per nm²", "species": "MoF6 (molybdenum hexafluoride), adsorbed whole. Its Mo is bonded to 1 O of the surface. It accepts 4 hydrogen bonds. Within the slab 1 O–H bond opened and 1 N–H bond formed.", "structure_from": "r²SCAN+rVV10 in our DFT code relaxed it, after a search with a learned potential. It's the lowest structure found in which the adsorbate stays whole, and its reactions, which may lead lower, weren't searched for. In that functional it lies at -1.29 eV from the clean slab and the free adsorbate.", "series": ["Core levels after adsorption of compounds of Mo on amorphous Si₂N₂O with 1.7 NH₂, 3.4 OH and 3.4 NH per nm², changing the ligands"], "slab": "The slab was cut from a glass that learned NEP potentials quenched from the melt, and that r²SCAN+rVV10 relaxed to zero stress. Its lower part is held, and the cut bonds there are capped with H. The learned PET-MAD-S 1.6 annealed both the glass and the slab's top, and r²SCAN+rVV10 then chose among several forms. Here its cell has 38 N, 18 O, 35 Si, 24 H, Mo and 6 F in all, on 1.18 nm², which makes 0.85 of the added species per nm². This is one patch of 1.2 nm² of one glass, whose sites differ from each other and from other patches'. Its top has tetrahedra that share an edge, which may be unusually reactive. The clean face is metastable, as a rearranged form of a slab of 115 atoms lies about 2.6 eV lower in r²SCAN+rVV10.", "definition": "A binding energy is the energy that takes one electron out of that atom's core shell, with the other electrons relaxed and the nuclei held, as in the main line of an X-ray photoelectron spectrum (XPS). It counts from the clean face's vacuum level, with the substrate's own lines held where they are on the clean face, as spectra are aligned in practice. A measured spectrum counts from the sample's Fermi level, and so lies several eV lower, so it's the distances between the lines here, the substrate's included, that compare with one. A shift is this line less the other, so that a positive one is a higher binding energy. Its initial-state part is the change in the depth of the shell's Kohn–Sham level without a hole, and its final-state part is the rest, which is negative where the hole is better screened. Satellites, multiplets and vibrations are left out.", "method": "Plane-wave PAW DFT in VASP 6.6.1, in r²SCAN, HSE06 and PBEsol, all on that one structure, with a cutoff of 450 eV, real-space projectors, Gaussian smearing of 0.05 eV, the Γ point, and the Coulomb kernel cut off across the vacuum. The PAW files are N_GW, O, Si_GW, H, Mo_sv and F. Each energy is the difference of two self-consistent total energies, with and without the hole (ΔSCF). The hole is spherical and has no spin, and the rest of the core is frozen. The runs have no spin. The electron leaves the slab. Our own classical correction turns the thin slab, with a hole in every cell, into a thick solid with one hole. It treats the hole as a charge in a layered dielectric (after Komsa and Pasquarello, Phys. Rev. Lett. 110, 095505, 2013), whose permittivity is the slab's own answer to a field in r²SCAN. With a hole the bands' fillings are held, with few or no empty bands, so VASP's warnings of too few bands and of their order are expected. The energy is minimised until a step gains under 3 meV, or for at most 16 steps (twice, if those still gain over 30), in PBEsol from the ground state's orbitals, and then in each other functional from the last one's. That aims at the state which grows out of the ground state, though where the hole pulls an empty level down, electrons can drift into it. Charges are Bader's, from critic2, and count the hole's own. They're only a rough guide to a shift, since a hole makes its atom's basin swell, and the border between two atoms of one element moves easily. So a species' gain of Bader electrons overstates what the hole draws from the slab, most of all where its atom is bonded to the surface. A bond here is a distance within about 0.4 Å of the sum of two covalent radii.", "scale": "", "known_errors": "Our lab check was on OH, water and small molecules on oxides, half of them on TiO₂. r²SCAN missed 14 measured shifts between two lines of one element in one sample by 0.30 eV on average, or 11% of their mean size (HSE06 by 0.31 eV and PBEsol by 0.29 eV), and by 1.1 at most, and had the right sign in 14 of the 14 of 0.2 eV or more. It missed 4 distances between lines of unlike elements by 0.34 eV on average, or 0.16% (HSE06 by 0.26 eV and PBEsol by 0.53 eV), and by 0.5 at most. That met our own marks. It had no case like this one, with such a species on this sort of substrate, so these values' errors may be larger. A transition metal's own line in a compound is less sure: r²SCAN missed 6 measured shifts of Ti, Cr, Fe and Co between gases by 0.45 eV on average, or 18% (HSE06 by 0.30 eV). The scale of Mo is set in a metallic crystal, and carries over to other materials less well. On such scales r²SCAN's binding energies of gases were off from measurements by -0.1 to +0.1 eV for Sn, -1.2 to -0.3 eV for Ti, -1.1 to -0.3 eV for Cr, +0.3 to +0.4 eV for Fe and +0.2 to +0.9 eV for Co (at most 0.3%), and no other element was tested. A distance between such a line and another element's has that error too, and shifts between like compounds should be surer. On the molecules by which we chose the PAW files, r²SCAN's shifts differed on average from those of all-electron PySCF, whose whole core relaxes, by 0.17 eV for Mo (3%; 4 molecules; 0.04 eV in the final-state part alone), 0.03 eV for F (3%; 8 molecules; 0.01 eV in the final-state part alone), 0.03 eV for O (2%; 8 molecules; 0.05 eV in the final-state part alone), 0.04 eV for N (1%; 8 molecules; 0.02 eV in the final-state part alone) and 0.18 eV for Si (7%; 6 molecules; 0.11 eV in the final-state part alone). In tests on a few insulators and semiconductors, a line moved by 0.03 eV on average and 0.16 at most with the holes twice as far apart, at the same coverage (21 holes, in PBEsol); by 0.03 eV on average and 0.10 at most with a thicker slab (9 holes, in PBEsol); by 0.01 eV on average and 0.08 at most with a finer k-mesh (15 holes, in PBEsol); by 0.03 eV on average and 0.13 at most with a cutoff of 600 eV and exact projectors (9 holes, in r²SCAN). Between our thin slabs of one compound, the distance of the substrate's own lines from each other varies by up to about 0.4 eV (0.7 in SrTiO₃). No shift of a surface species from a free molecule was checked against measurements, and such a one also has the error of the face's vacuum level. The lines are for this coverage, and include the field of the species in the other cells. In three PBEsol tests outside metals, a quarter of the coverage moved a line by 0.14 to 0.37 eV, or 14 to 27% of the species' change to the vacuum level. A line also depends on its structure: bonds 0.02 Å shorter moved one molecule's Hf 4f by 0.22 eV.", "substrate": {"about": "Its own lines are of a hole on one atom near the clean slab's middle, which is only 5 Å under its outermost atoms, moved by their initial-state shifts to the mean of that element's atoms there.", "binding_energy_eV": {"Si 2p3/2": {"r²SCAN": 106.66, "HSE06": 106.7, "PBEsol": 106.46}, "N 1s": {"r²SCAN": 402.2, "HSE06": 402.26, "PBEsol": 402.29}, "O 1s": {"r²SCAN": 536.35, "HSE06": 536.32, "PBEsol": 536.35}}, "standard_deviation_of_those_atoms'_levels_in_r²SCAN_eV": {"Si": 0.25, "N": 0.28, "O": 0.31}, "electronic_permittivity_in_the_slab's_middle_in_r²SCAN": 3.4, "change_of_the_vacuum_level_from_the_clean_face's_in_r²SCAN_eV": 1.09}, "lines": [{"line": "Mo 3d5/2", "atom": "Mo1", "which_is": "Mo in MoF6, bonded to 6 F, and to O of the surface", "atoms_like_it_with_itself": 1, "bond_lengths_ang": {"F": [1.84, 1.86, 1.9, 1.91, 1.97, 2.01], "surface O": [1.83]}, "height_over_the_clean_face's_outermost_heavy_atom_ang": 0.6, "binding_energy_eV": {"r²SCAN": null, "HSE06": null, "PBEsol": null}}, {"line": "F 1s", "atom": "F2", "which_is": "F in MoF6, bonded to Mo", "atoms_like_it_with_itself": 2, "bond_lengths_ang": {"Mo": [2.01]}, "hydrogen_bonds": ["accepted from N, 1.54 Å from the H"], "height_over_the_clean_face's_outermost_heavy_atom_ang": 0.5, "rerun": "So r²SCAN and HSE06 were run again from r²SCAN's own ground state, which stops sooner, with less of that transfer, and those are the values here. Where a transfer is real, the first value may be the better one. PBEsol's correction for the images takes the new dipole too. At first r²SCAN gave 688.97 eV.", "doubt": "Its energy was slow to settle, probably as electrons drifted into a level that the hole pulls down. So every functional's value may include some or all of that transfer, and a measured line may be split, or lie higher. ", "binding_energy_eV": {"r²SCAN": 689.15, "HSE06": 689.18, "PBEsol": 689.12}, "shifts": [{"from": "free MoF6's F bonded to Mo", "eV": {"r²SCAN": -3.99, "HSE06": -4.03, "PBEsol": -3.97}, "initial-state_part_in_r²SCAN_eV": -3.08, "final-state_part_in_r²SCAN_eV": -0.91}], "in_r²SCAN": {"bader_charge_without_and_with_the_hole_e": [-0.68, 0.01], "species'_gain_of_bader_electrons_with_the_hole": 0.23, "range_of_the_like_atoms'_initial-state_shifts_from_this_one_eV": [0.0, 0.11], "correction_for_the_hole's_images_already_included_eV": 2.81}}, {"line": "F 1s", "atom": "F3", "which_is": "F in MoF6, bonded to Mo", "atoms_like_it_with_itself": 4, "bond_lengths_ang": {"Mo": [1.86]}, "height_over_the_clean_face's_outermost_heavy_atom_ang": 1.5, "rerun": "So r²SCAN and HSE06 were run again from r²SCAN's own ground state, which stops sooner, with less of that transfer, and those are the values here. Where a transfer is real, the first value may be the better one. PBEsol's correction for the images takes the new dipole too. At first r²SCAN gave 689.01 eV.", "doubt": "Its energy was slow to settle, probably as electrons drifted into a level that the hole pulls down. So every functional's value may include some or all of that transfer, and a measured line may be split, or lie higher. ", "binding_energy_eV": {"r²SCAN": 689.27, "HSE06": 689.37, "PBEsol": 689.21}, "shifts": [{"from": "free MoF6's F bonded to Mo", "eV": {"r²SCAN": -3.87, "HSE06": -3.85, "PBEsol": -3.88}, "initial-state_part_in_r²SCAN_eV": -2.55, "final-state_part_in_r²SCAN_eV": -1.32}], "in_r²SCAN": {"bader_charge_without_and_with_the_hole_e": [-0.55, 0.05], "species'_gain_of_bader_electrons_with_the_hole": 0.33, "range_of_the_like_atoms'_initial-state_shifts_from_this_one_eV": [-0.04, 0.25], "correction_for_the_hole's_images_already_included_eV": 2.88}}, {"line": "O 1s", "atom": "O4", "which_is": "surface O bonded to Si, and to Mo of the species", "atoms_like_it_with_itself": 1, "bond_lengths_ang": {"Si": [1.65], "species Mo": [1.83]}, "height_over_the_clean_face's_outermost_heavy_atom_ang": -1.1, "rerun": "So r²SCAN and HSE06 were run again from r²SCAN's own ground state, which stops sooner, with less of that transfer, and those are the values here. Where a transfer is real, the first value may be the better one. PBEsol's correction for the images takes the new dipole too. At first r²SCAN gave 536.22 eV.", "doubt": "Its energy was slow to settle, probably as electrons drifted into a level that the hole pulls down. So every functional's value may include some or all of that transfer, and a measured line may be split, or lie higher. ", "binding_energy_eV": {"r²SCAN": 536.52, "HSE06": 536.6, "PBEsol": 536.48}, "shifts": [{"from": "the substrate's own line", "eV": {"r²SCAN": 0.17, "HSE06": 0.28, "PBEsol": 0.13}, "initial-state_part_in_r²SCAN_eV": 0.78, "final-state_part_in_r²SCAN_eV": -0.61}], "in_r²SCAN": {"bader_charge_without_and_with_the_hole_e": [-1.23, -0.78], "correction_for_the_hole's_images_already_included_eV": 2.74}}, {"line": "N 1s", "atom": "N5", "which_is": "surface N bonded to 3 H and Si", "atoms_like_it_with_itself": 1, "bond_lengths_ang": {"H": [1.02, 1.04, 1.06], "Si": [1.81]}, "hydrogen_bonds": ["donated to F, 1.54 Å from the H", "donated to N, 2.16 Å from the H"], "height_over_the_clean_face's_outermost_heavy_atom_ang": -0.5, "binding_energy_eV": {"r²SCAN": 405.97, "HSE06": 406.07, "PBEsol": 405.8}, "shifts": [{"from": "the substrate's own line", "eV": {"r²SCAN": 3.77, "HSE06": 3.8, "PBEsol": 3.5}, "initial-state_part_in_r²SCAN_eV": 2.78, "final-state_part_in_r²SCAN_eV": 0.99}], "in_r²SCAN": {"bader_charge_without_and_with_the_hole_e": [-1.58, -1.46], "correction_for_the_hole's_images_already_included_eV": 2.69}}], "agreement_of_the_functionals": {"shifts_whose_sign_they_agree_on": 4, "shifts_whose_sign_they_disagree_on": 0, "their_mean_span": "0.14 eV, or 5% of the shifts' mean size"}, "clean_face's_top_atoms'_binding_energies_in_r²SCAN_eV": ["O bonded to H and Si, 1.0 Å deep: 537.09", "O bonded to H and Si, 0.4 Å deep: 537.96", "N bonded to H and 2 Si, 1.9 Å deep: 402.54", "N bonded to H and 2 Si, 1.5 Å deep: 403.23", "N bonded to 2 H and Si, 0.0 Å deep: 403.89", "N bonded to 3 Si, 2.8 Å deep: 402.23", "O bonded to 2 Si, 2.8 Å deep: 536.64"], "structure": {"about": "In Å, with z along the outward normal. The atoms with lines are numbered, and the rest of the species and the slab's nearest atoms follow.", "cell_ang": [[10.922, 0.0, 0.0], [0.068, 10.791, 0.0], [0.0, 0.0, 24.0]], "atoms": ["Mo1 0.00 0.00 0.00", "F2 -0.90 -1.80 -0.10", "F3 -1.62 0.17 0.88", "O4 -0.63 0.12 -1.72", "N5 0.37 -3.79 -1.11", "F 0.60 -0.69 1.60", "F -0.31 1.87 0.10", "F 1.29 -1.24 -0.82", "F 1.71 0.86 0.01", "H 1.39 -3.70 -1.04", "H 0.04 -4.70 -0.73", "H -0.05 -3.00 -0.55", "Si -1.47 -0.49 -3.00", "H 2.18 2.43 -0.62", "Si -0.21 -3.63 -2.82", "H 2.89 -0.31 -1.31", "H -1.14 -7.12 -0.30", "O -1.19 -4.89 -2.98", "N -1.27 0.71 -4.28", "O 2.58 3.20 -1.07", "N -3.13 -0.44 -2.75", "O 3.68 0.03 -1.76", "N -0.96 -2.14 -3.32", "N 1.11 -3.46 -3.94", "N -1.47 -6.24 -0.68", "H -3.65 -1.18 -2.29", "H -2.10 -5.80 -0.02", "O -1.28 -7.60 -3.01", "N 0.95 -0.67 -4.69", "H 3.42 -5.00 -2.24", "N 3.62 -4.05 -2.51", "Si -1.88 -6.25 -2.34"]}, "run_times": ["the ground state of a slab in VASP, in PBEsol and then r²SCAN and then HSE06, with its answer to a field (122 atoms): 815 s on 16 vCPUs (Intel Xeon).", "a core hole of a slab in VASP, in PBEsol and then r²SCAN and then HSE06, 5 runs (122 atoms): 633 to 882 s each on 16 vCPUs (AMD EPYC, Intel Xeon).", "a core hole of a slab in VASP, in r²SCAN and then HSE06, 3 runs (122 atoms): 536 to 801 s each on 16 vCPUs (AMD EPYC, Intel Xeon)."]}